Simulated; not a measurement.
{"formula": "Bi2Se3", "space_group": "R-3m", "property": "the elastic constants, and the bulk, shear and Young's moduli", "method": {"name": "small strains, starting from the crystal as relaxed in optB88-vdW", "program": "VASP 6.6.1", "run_in": "optB88-vdW", "as_run": ["VASP strained the relaxed crystal, in optB88-vdW."], "by_quantity": ["bulk modulus: optB88-vdW, Hill's mean"], "in_general": "The cell is strained slightly along each independent direction, its atoms are relaxed, and the elastic constants are read from the stresses, in the ground state's own method and magnetic order. The moduli are Hill's means for a dense polycrystal at 0 K. They say how a perfect crystal gives at first, and nothing of when it yields or breaks. Our DFT code, VASP or ABINIT gives the forces and stresses, and our own scripts fit the constants to them. Outside our DFT code they also relax the atoms, and they correct VASP's stress for its cutoff."}, "notes": ["VASP strained the relaxed crystal, in optB88-vdW."], "values": {"bulk_modulus_in_GPa": 34, "shear_modulus_in_GPa": 20, "Young's_modulus_in_GPa": 51}, "structure": {"cell": {"a": 4.195, "c": 29.15}, "sites": [["Bi", "6c", 0, 0, 0.4002], ["Se", "3a", 0, 0, 0], ["Se", "6c", 0, 0, 0.2124]], "relaxed_in": "optB88-vdW", "starting_structure": "a measured one from the Crystallography Open Database"}, "notes_on_the_results": {"notes": ["Elastic constants in GPa (atoms relaxed under strains of about 1%, x along a and y in the plane of a and b): C₁₁ = 79.8, C₁₂ = 22.8, C₁₃ = 20.8, C₃₃ = 36.5, C₄₄ = 20.6, C₁₄ = −10.6.", "A polycrystal, by Hill's mean: bulk modulus 33.6 GPa, shear modulus 20.2 GPa, Young's modulus 50.6 GPa, Poisson's ratio 0.25."]}, "run_times": {"this_calculation": ["The learned potential PET-OMat, finite-difference Hessian to precondition DFT's relaxation, 5 runs (5 atoms): 9 to 11 s each on 4 vCPUs (Intel Xeon), summing to 47 s.", "VASP, optB88-vdW relaxation in a fixed cell for the elastic constants, 5 runs (5 atoms, 16×16×16 k-mesh): from 6.2 min (2 steps) to 43 min (3 steps) on 16 vCPUs, summing to 2.4 h.", "VASP, optB88-vdW single point for the elastic constants (5 atoms, 16×16×16 k-mesh): 3.4 min on 16 vCPUs (AMD EPYC).", "Together these used 39 vCPU-hours."]}}